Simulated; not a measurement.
{"formula": "Y2Ag3Al5", "space_group": "Ibam", "property": "relaxed structure and formation energy", "method": {"name": "r²SCAN", "program": "dft", "known_error": "On alloys and other crystals with few anions or none in our tests, it missed measured formation enthalpies by 0.05 eV per atom and volumes by 1.5% on average. Its competing phases and elements may have used any of our builds. Put on one zero, their energies agreed within 0.13 meV per atom in nine of ten, but about one magnetic run in fifty ended in another state."}, "notes": ["A learned potential took the relaxation's first steps, and DFT finished it. No distortion of lower symmetry was looked for, except any that an order of spins or orbitals brings, so the crystal may be unstable against one.", "The hull is built from a list of measured and predicted phases of these elements, in the same method. Most of those were relaxed by a learned potential and then loosely by DFT, which in a few left the potential's cell as it was.", "In our tests the cohesive energies of 22 transition metals missed by 0.4 eV per atom on average, and a compound carries its elements' errors in proportion.", "The states at the Fermi level are averaged over about 0.1 eV.", "A label such as Ag1 counts that element's sites, in the structure's order.", "The formation energy is relative to hcp Y (ferromagnetic in r²SCAN, unlike the real metal; the moments lower that metal by about 40 meV per Y atom), fcc Ag and fcc Al.", "Our list of phases has no other structure of this formula, so none was compared."], "values": {"formation_energy_eV_per_atom": -0.381, "energy_above_hull_meV_per_atom": 34, "cohesive_energy_eV_per_atom": 3.86, "band_gap_eV": 0.0, "states_at_fermi_level_per_eV_per_atom": 0.35, "unenhanced_sommerfeld_coefficient_mJ_per_K2_per_mol_of_atoms": 0.83, "density_g_per_cm3": 5.37, "volume_Å3_per_atom": 19.67, "magnetic_order": "none", "dimensions_of_bonding": 3, "is_polar": false, "nearest_neighbours_Å": {"Ag–Al": 2.46, "Y–Al": 3.18}, "neighbours": {"Y": "10 Al at 3.18 to 3.46 Å and 6 Ag at 3.22 to 3.54 Å", "Ag1": "6 Al (4 at 2.59 and 2 at 2.90 Å), 2 Ag at 3.01 Å and 4 Y at 3.54 Å [distorted cuboctahedron]", "Ag2": "5 Al (1 at 2.46 and 4 at 2.58 Å) and 4 Y (1 at 3.22, 2 at 3.25 and 1 at 3.32 Å)", "Al1": "4 Ag at 2.58 Å, 4 Al (2 at 3.01 and 2 at 3.09 Å) and 4 Y at 3.42 Å [distorted cuboctahedron]", "Al2": "3 Ag (2 at 2.58 and 1 at 2.90 Å), 5 Al (2 at 2.66, 2 at 3.01 and 1 at 3.09 Å) and 4 Y (2 at 3.41 and 2 at 3.46 Å) [distorted cuboctahedron]", "Al3": "3 Ag (1 at 2.46 and 2 at 2.59 Å), 2 Al at 2.66 Å and 4 Y (1 at 3.18, 1 at 3.23 and 2 at 3.25 Å)"}, "lowest_mixture_of_other_formulas": [{"formula": "Y3Ag2Al7", "space_group": "R-3m", "share_of_atoms": 0.654, "formation_energy_eV_per_atom": -0.5, "structure_is_by_analogy": true}, {"formula": "YAg8Al4", "space_group": "I4/mmm", "share_of_atoms": 0.236, "formation_energy_eV_per_atom": -0.208, "structure_is_from": "OQMD"}, {"formula": "Y2Ag5Al5", "space_group": "Pmmm", "share_of_atoms": 0.109, "formation_energy_eV_per_atom": -0.354, "structure_is_from": "OQMD"}], "energy_above_that_mixture_meV_per_atom": 34}, "structure": {"cell": {"a": 10.918, "b": 11.973, "c": 6.02}, "sites": [["Y", "8j", 0.2426, 0.3709, 0], ["Ag", "4a", 0, 0, 0.25], ["Ag", "8j", 0.1297, 0.6286, 0], ["Al", "4b", 0.5, 0, 0.25], ["Al", "8g", 0, 0.2421, 0.25], ["Al", "8j", 0.145, 0.1161, 0]], "relaxed_in": "r²SCAN", "before_relaxation": {"source": "a calculated one from the Alexandria database", "space_group": "Ibam", "cell": {"a": 11.124, "b": 11.966, "c": 6.021}, "sites": [["Y", "8j", 0.2446, 0.3721, 0], ["Ag", "4a", 0, 0, 0.25], ["Ag", "8j", 0.1333, 0.6276, 0], ["Al", "4b", 0.5, 0, 0.25], ["Al", "8g", 0, 0.2449, 0.25], ["Al", "8j", 0.1435, 0.1181, 0]]}}, "notes_on_the_results": {"notes": ["No lower state came from starting with parallel or opposed spins."]}, "run_times": {"relaxation_and_ground_state": ["The learned potential PET-MAD, first guess at the structure, which DFT may not use (20 atoms): 12 s on 4 vCPUs (AMD EPYC).", "r²SCAN single point, 2 runs (20 atoms): 24 s (96 k-points, light settings) and 33 s (32 k-points, spin-polarised) on 4 vCPUs.", "r²SCAN single point, 9 runs: from 9 s (20 atoms, 96 k-points, spin-polarised, light settings) to 26 s (40 atoms, 48 k-points, spin-polarised, light settings) on 16 vCPUs (AMD EPYC), summing to 2.1 min.", "r²SCAN relaxation (20 atoms, 144 k-points, 5 steps): 11 s on 16 vCPUs (AMD EPYC).", "r²SCAN single point with band energies (20 atoms, 144 k-points, bands at 117 k-points): 14 s on 16 vCPUs (AMD EPYC).", "Together these used 45 vCPU-minutes."]}}